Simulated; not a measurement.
{"formula": "TlYCrCl6", "space_group": "C2", "property": "relaxed structure and formation energy", "method": {"name": "r²SCAN+U+rVV10 (U = 1 eV on Cr)", "program": "our DFT code", "known_error": "On oxides and halides with a U in our tests, it missed measured formation enthalpies by 0.03 eV per atom and volumes by 2% on average. Its competing phases and elements may have used any of our builds. Put on one zero, their energies agreed within 0.13 meV per atom in nine of ten, but about one magnetic run in fifty ended in another state."}, "notes": ["A learned potential took the relaxation's first steps, and DFT finished it. No distortion of lower symmetry was looked for, except any that an order of spins or orbitals brings, so the crystal may be unstable against one.", "The values with spin–orbit coupling rest on a further run, with no atom moved and the spins started along c. All the others leave it out. In our tests on six compounds, our DFT code and VASP differed by 0.01 eV per atom on average in the coupling's effect on the formation energy.", "The hull is built from a list of measured and predicted phases of these elements, in the same method. Most of those were relaxed by a learned potential and then loosely by DFT, which in a few left the potential's cell as it was.", "The energies of the metals with a U, and of O₂, F₂ and Cl₂, each have a shift that is fitted to measured formation enthalpies.", "A label such as Cl1 counts that element's sites, in the structure's order.", "Our list of phases has no other structure of this formula, so none was compared.", "In our tests on five chlorides and bromides, the gap in r²SCAN with a U was up to 1.5 eV too narrow.", "r²SCAN+U+rVV10 can choose the wrong magnetic order, or give one to a crystal that really has none."], "caution": "Some of these results are doubtful; see the notes after them.", "structure": {"cell": {"a": 6.901, "b": 11.273, "c": 6.809, "beta": 93.08}, "sites": [["Tl", "2a", 0, 0, 0], ["Y", "2b", 0, 0.3317, 0.5], ["Cr", "2b", 0, 0.6718, 0.5], ["Cl", "4c", 0.1244, 0.5176, 0.716], ["Cl", "4c", 0.1773, 0.8191, 0.6965], ["Cl", "4c", 0.1878, 0.1922, 0.7442]], "relaxed_in": "r²SCAN+U+rVV10 (U = 1 eV on Cr)", "before_relaxation": {"source": "a calculated one from the Alexandria database", "space_group": "C2", "cell": {"a": 6.982, "b": 11.367, "c": 7.171, "beta": 92.95}, "sites": [["Tl", "2a", 0, 0, 0], ["Y", "2b", 0, 0.3257, 0.5], ["Cr", "2b", 0, 0.6663, 0.5], ["Cl", "4c", 0.1245, 0.5138, 0.7031], ["Cl", "4c", 0.1739, 0.8126, 0.6843], ["Cl", "4c", 0.1797, 0.1872, 0.7372]]}}, "values": {"formation_energy_eV_per_atom": -1.853, "energy_above_hull_meV_per_atom": 43, "band_gap_eV": 1.62, "gap_is_direct": false, "least_direct_gap_eV": 1.64, "density_g_per_cm3": 3.5, "volume_Å3_per_atom": 29.39, "magnetic_order": "ferromagnetic", "kind_of_order_is_decided_in_this_method": false, "net_moment_μB_per_formula_unit": 4.0, "formation_energy_with_spin_orbit_eV_per_atom": -1.832, "band_gap_with_spin_orbit_eV": 1.61, "dimensions_of_bonding": 3, "is_polar": true, "nearest_neighbours_Å": {"Cr–Cl": 2.41, "Y–Cl": 2.59, "Tl–Cl": 3.11}, "neighbours": {"Tl": "6 Cl (2 at 3.11, 2 at 3.16 and 2 at 3.19 Å) [TlCl₆ octahedron, angles 84 to 101°]", "Y": "6 Cl (2 at 2.59, 2 at 2.66 and 2 at 2.68 Å) [YCl₆ octahedron, angles 77 to 105°]", "Cr": "6 Cl (2 at 2.41, 2 at 2.42 and 2 at 2.80 Å) [CrCl₆ octahedron, uneven bonds, angles 84 to 99°]", "Cl1": "1 Cr at 2.41 Å, 1 Y at 2.68 Å and 1 Tl at 3.16 Å", "Cl2": "1 Cr at 2.42 Å, 1 Y at 2.66 Å and 1 Tl at 3.19 Å", "Cl3": "1 Y at 2.59 Å, 1 Cr at 2.80 Å and 1 Tl at 3.11 Å"}, "shortest_distances_of_other_pairs_Å": {"Y–Cr": 3.83}, "lowest_mixture_of_other_formulas": [{"formula": "TlY2Cl7", "space_group": "P2_1/c", "share_of_atoms": 0.37, "formation_energy_eV_per_atom": -2.355, "structure_is_by_analogy": true}, {"formula": "CrCl2", "space_group": "Pnnm", "share_of_atoms": 0.333, "formation_energy_eV_per_atom": -1.346, "structure_is_from": "the Materials Project"}, {"formula": "Tl2YCl5", "space_group": "Pnma", "share_of_atoms": 0.296, "formation_energy_eV_per_atom": -1.942, "structure_is_from": "Alexandria"}], "energy_above_that_mixture_meV_per_atom": 43}, "notes_on_the_results": {"notes": ["The lowest orders that were compared lie within 1 meV per magnetic atom of each other, so in this method the crystal would order only below about 10 K, if at all, unless other pairs of spins couple more strongly.", "Through its 6 Cl, Tl shares corners with 6 Y and 6 Cr. Through its 6 Cl, Y shares edges with 3 Cr, and corners with 6 Tl. Through its 6 Cl, Cr shares edges with 3 Y, and corners with 6 Tl.", "The formation energy is relative to hcp Tl, hcp Y (ferromagnetic in r²SCAN+rVV10, unlike the real metal; the moments lower that metal by about 40 meV per Y atom), Cr's fitted energy and Cl₂'s fitted energy.", "The magnetic order is undecided, since the lowest states are too close to rank with confidence.", "The gap depends on the order: in r²SCAN+U+rVV10 and on the same k-points, another state, with opposed spins and no net moment, has a gap that is 0.09 eV wider.", "Occupations of the d shells' natural orbitals, out of 1 for each spin, with U = 1 eV on Cr: Cr, majority 0.99 × 3, 0.98, 0.27 and minority 0.17, 0.08, 0.05, 0.04 × 2.", "The electrons with a U may settle in several states, and this is the lowest that a search found in this cell.", "The band gap is indirect, from a point near k = (0.18, 0, −0.38) to a point near k = (0.17, 0.2, −0.1). At their nearest, the two edges' k-points lie 0.28 Å⁻¹ apart. Both edges of the gap belong to the majority spin. The least direct gap within one spin lies at a point near k = (0.32, 0, −0.22). Here k is in the reciprocal axes of the conventional cell."]}, "run_times": {"relaxation_and_ground_state": ["The learned potential PET-OMat, first guess at the structure, which DFT may not use (9 atoms): 9 s on 4 vCPUs (AMD EPYC).", "Our DFT code, r²SCAN+U+rVV10 single point, 8 runs (9 atoms, spin-polarised): from 16 s (3×3×3 k-mesh, light settings) to 31 s (32 k-points) on 4 vCPUs (Intel Xeon), summing to 3.1 min.", "Our DFT code, r²SCAN+U+rVV10 single point, 5 runs (18 atoms, spin-polarised, light settings): from 7 s to 21 s (both of those: 20 k-points) on 16 vCPUs, summing to 62 s.", "Our DFT code, r²SCAN+U+rVV10 search for the lowest filling of the orbitals, 2 runs (9 atoms, 12 k-points, spin-polarised, light settings): 27 to 31 s each on 4 vCPUs (Intel Xeon).", "Our DFT code, r²SCAN+U+rVV10 relaxation, 4 runs (spin-polarised): from 20 s (9 atoms, 32 k-points, 8 steps) to 40 s (18 atoms, 96 k-points, 2 steps) on 16 vCPUs, summing to 2.0 min.", "Our DFT code, r²SCAN+U+rVV10 single point with band energies, 3 runs (9 atoms, 192 k-points, spin-polarised): from 23 s (bands at 11 k-points) to 28 s (bands at 60 k-points) on 16 vCPUs (Intel Xeon), summing to 79 s.", "Our DFT code, r²SCAN+U+rVV10 single point with band energies (9 atoms, 3×3×3 k-mesh, bands at 18 k-points, spin-polarised): 26 s on 4 vCPUs (Intel Xeon).", "Our DFT code, r²SCAN+U+rVV10+SOC single point with band energies (9 atoms, 3×3×3 k-mesh, bands at 18 k-points): 27 s on 16 vCPUs (Intel Xeon).", "Together these used 96 vCPU-minutes."]}}